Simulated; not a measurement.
{"formula": "Ca2MgS3", "space_group": "Immm", "property": "electronic permittivity and Born charges", "method": {"name": "HSE06 perturbation theory, with the ions held, on the structure from r²SCAN", "program": "dft", "known_error": "In our tests of HSE06 on 19 crystals without moments, the electronic permittivity was typically 2% from the measured one, and at worst 35% too low."}, "notes": ["The indices and the reflectance, at normal incidence, hold well below the gap and above the vibrations, and the polarisability is by Clausius and Mossotti's relation. A single permittivity is a mean over directions, and the single index and the reflectance follow from the mean electronic permittivity. The principal indices are listed lowest first, and the birefringence is their spread.", "Tensors have x along a and y in the plane of a and b, and a Born tensor is that of the atom at its site's listed position, with a row for each direction of the field. An element's sites are numbered in the structure's order.", "The structure's stability wasn't tested in HSE06.", "The remaining notes are on the crystal's structure and ground state.", "The gap in r²SCAN is typically 20 to 30% too narrow, by our tests."], "caution": "Some of these results are doubtful; see the notes after them.", "structure": {"cell": {"a": 3.899, "b": 5.594, "c": 11.725}, "sites": [["Ca", "4i", 0, 0, 0.3325], ["Mg", "2a", 0, 0, 0], ["S", "2d", 0.5, 0, 0.5], ["S", "4j", 0.5, 0, 0.1548]], "relaxed_in": "r²SCAN", "starting_structure": "a calculated one from the Alexandria database"}, "values": {"electronic_permittivity": 4.66, "refractive_index": 2.16, "principal_refractive_indices": [2.157, 2.159, 2.159], "birefringence": 0.002, "reflectance_below_the_gap": 0.134, "electronic_polarisability_Å3_per_formula_unit": 16.8, "electronic_permittivity_tensor": [[4.65, 0, 0], [0, 4.66, 0], [0, 0, 4.66]], "born_charges_e": [{"site": "Ca", "mean": 2.31, "tensor": [[2.28, 0, 0], [0, 2.28, 0], [0, 0, 2.38]]}, {"site": "Mg", "mean": 2.39, "tensor": [[2.46, 0, 0], [0, 2.44, 0], [0, 0, 2.28]]}, {"site": "S1", "mean": -2.35, "tensor": [[-2.3, 0, 0], [0, -2.4, 0], [0, 0, -2.35]]}, {"site": "S2", "mean": -2.33, "tensor": [[-2.36, 0, 0], [0, -2.3, 0], [0, 0, -2.35]]}]}, "ground_state": {"method": "r²SCAN", "program": "dft", "energy_above_hull_meV_per_atom": 40, "magnetic_order": "none"}, "notes_on_the_results": {"notes": ["Those differ slightly, which adds to the error of any difference between the runs, and can by itself fail a check.", "The field's first k-mesh was too coarse, so HSE06's response is from a finer one.", "The remaining notes are on the crystal's structure and ground state.", "Another structure of this formula, one from OQMD in space group P-3m1, lies 13 meV per atom below the crystal."]}, "run_times": {"this_property": ["HSE06 single point (6 atoms, 24 k-points): 6 s on 16 vCPUs (Intel Xeon).", "HSE06 DFPT permittivity and Born charges with their ground state (6 atoms, 24 k-points): 5.5 min on 16 vCPUs (Intel Xeon).", "HSE06 DFPT permittivity and Born charges with their ground state (6 atoms, 72 k-points, further k-points of its own for the field's response): 35 s on 16 vCPUs (Intel Xeon).", "Together these used 98 vCPU-minutes."]}}